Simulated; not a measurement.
{"formula": "Sr2YMoO6", "space_group": "P2_1/c", "property": "a calculation that gave no result", "of": {"calculation": "magnetocrystalline anisotropy", "settings": {"functional": "r2SCAN", "self-consistent": false}}, "method": {"name": "magnetocrystalline anisotropy, for the crystal as relaxed in r²SCAN+U (U = 2.7 eV on Mo)", "program": "dft"}, "notes": ["The remaining notes are on the crystal's structure and ground state.", "The gap in r²SCAN+U may be too narrow, but a U on Mo or W can also open a gap in a crystal that is really a metal.", "r²SCAN+U can choose the wrong magnetic order, or give one to a crystal that really has none.", "A U can give moments to a compound with one d electron that really has none, as it does the metal SrVO₃, and VO₂, whose ions really pair."], "structure": {"cell": {"a": 5.769, "b": 5.834, "c": 10.036, "beta": 124.49}, "sites": [["Sr", "4e", 0.2569, 0.0378, 0.7522], ["Y", "2a", 0, 0, 0], ["Mo", "2d", 0.5, 0, 0.5], ["O", "4e", 0.1888, 0.021, 0.2637], ["O", "4e", 0.2647, 0.6875, 0.035], ["O", "4e", 0.3481, 0.219, 0.0414]], "relaxed_in": "r²SCAN+U (U = 2.7 eV on Mo)", "starting_structure": "a calculated one from the Alexandria database"}, "ground_state": {"method": "r²SCAN+U", "program": "dft", "energy_above_hull_meV_per_atom": 0, "magnetic_order": "ferromagnetic"}, "notes_on_the_results": {"notes": ["The anisotropy is not settled, since r²SCAN loses the gap that the crystal has in its ground state; and since the spins' response to spin–orbit coupling could not be solved in second variation. The finest k-mesh has 168 points, with a smearing of 0.1 eV."]}, "run_times": {"this_calculation": ["r²SCAN single point with force-theorem magnetic anisotropy, stopped by an error (20 atoms, 60 k-points, spin-polarised): 28 s on 16 vCPUs (AMD EPYC).", "r²SCAN single point, 2 runs (20 atoms, spin-polarised): 28 s (60 k-points) and 66 s (168 k-points) on 16 vCPUs (AMD EPYC).", "pymatgen, Ewald sums of magnetic dipoles: 1 s on 4 vCPUs (AMD EPYC).", "Together these used 33 vCPU-minutes."]}}